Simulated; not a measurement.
{"material": "amorphous SiO₂/largely crystalline HfO₂ with an oxide layer of 75% Zr and 25% Ti", "family": "dipole layers between amorphous silica and largely crystalline hafnia", "design": {"dopant": "Zr", "codopant": "Ti", "share": 25}, "added_cations_1e14_per_cm2": {"Ti": 1.81, "Zr": 5.44}, "method": "Learned potentials made this structure. NEP89 quenched the two films, and PET-MAD relaxed them, and then, with every mass set to 25 u, melted the middle of the stack at 5000 K, held it at 3200 K for 4.5 ps, cooled it to 1400 K in 9 ps and then to 100 K, and relaxed it. r²SCAN in our DFT code at 500 eV (PAW, Γ point, dipole correction) then relaxed it for up to 12 steps, towards 0.12 eV/Å. Atoms tagged 0 stayed where the potentials put them, and those tagged 2 moved as one body. The undoped stacks' and crystalline oxides' values were calculated beforehand in our DFT code, with the same PAW files. A threshold shift is the vacuum step of a blank, which is the same stack with a layer of HfO₂, less this stack's.", "check_against_measurements": {"summary": "This method missed its check against measured shifts twice. At first, against the stack with no layer, only three of La, Al, Y, Mg and Sc had the right sign, where four were asked. The blank was brought in after that, and Ti, Ta, Sr and three lanthanides were tried, the last with Y standing in for them in the melt. Differences between layers were then 0.32 V off (root mean square), where 0.25 was allowed and predicting no change gives 0.44. Against the blank, ten of the 11 shifts were too negative, and two of the three measured as positive weren't reproduced. The most negative shift was about twice the largest reported for it, and for the four new elements with negative measured shifts, differences were no better than predicting none. So the check supports a large change's direction, and not its size. Most measured doses are unknown, and two values are inferred from abstracts. The other elements, and the gap, thickness and energy, are unchecked.", "properties": {"threshold shift": {"bar": "missed, with differences between layers 0.32 V off, where 0.25 was allowed and predicting no change gives 0.44, and two of three measured positive shifts not reproduced", "least_change_taken_as_resolved": "0.75 V"}}}, "limits": "There is no silicon channel, gate metal or fixed charge, and the layer was put at the interface by hand. The potentials have no explicit long-range electrostatics. PET-MAD's energies favour large dipoles more than r²SCAN's do, so it probably exaggerates differences between layers. The slab's free faces can set its gap. The melt's height is fixed by an assumed volume for each oxide, which the added thickness mostly repeats.", "zero_of_the_shifts": "The blank only adds HfO₂ to HfO₂, which should shift nothing, yet its vacuum step lies 0.26 ± 0.05 V from that of the stack with no layer, for an unknown cause. So the zero of these shifts is unsure by about that much, and those from the blank were mostly more negative than the measured ones. This layer's mean shift is negative from the blank and positive from the stack with no layer, so the calculation doesn't show which way it moves a threshold.", "cells": 127, "threshold_shift_V": {"mean": -0.047, "standard_error": 0.061}, "added_thickness_angstrom": {"mean": 2.596, "standard_error": 0.021}, "slab_gap_r2SCAN_plus_HSE06_opening_eV": {"mean": 4.672, "standard_error": 0.044}, "energy_per_cation_from_crystalline_oxide_eV": {"mean": 0.326, "standard_error": 0.031}, "single_cells_shifts_V": [1.05, 0.01, -0.33, -0.73, -0.95, 0.27, 1.1, 0.24, 0.52, -1.04, 0.53, -0.63, -0.12, -0.22, 0.1, 0.57, -1.42, 0.48, -0.16, 0.36, -0.75, 0.93, -0.13, -0.1, -1.34, 0.7, -0.3, -0.14, 0.58, -1.03, 0.29, -0.53, 0.72, 1.25, 0.03, -0.11, -0.76, 0.35, 0.09, -0.39, -0.17, 1.01, -0.43, -0.16, -0.24, 0.97, -0.45, 0.55, -0.48, 0.58, 0.66, -1.24, -0.09, 0.7, 0.49, 1.34, -0.22, -0.71, 0.46, -0.14, -0.13, 0.15, -0.12, -0.2, -0.32, 0.52, -0.46, -0.22, -0.74, -0.29, 0.4, 1.36, 1.31, 0.77, -1.4, -1.77, -0.72, -0.77, -0.16, -1.4, 0.66, -0.42, -0.08, 0.18, 0.41, 0.93, 0.91, -2.62, -0.39, 0.06, -0.9, 0.36, 0.36, -0.4, 0.26, -0.34, 0.14, -0.11, 0.15, -0.79, -0.67, -0.24, -0.08, 1.11, 0.66, -0.01, 0.57, -0.49, -0.92, 0.65, -0.43, -0.14, -0.05, 0.52, -0.15, -0.44, -0.79, -0.28, -0.16, 0.18, -0.09, 0.72, 0.33, -1.09, -0.08, -0.42, 0.22], "report": "Means over 127 cells, each ± its standard error. Learned potentials melted, quenched and relaxed them, and r²SCAN relaxed their middles further.\nLeft out: 1 because the gap was under 0.2 eV.\nThreshold shift from the blank: −0.05 ± 0.06 V. Single cells scatter by 0.68 V, with quartiles of −0.43, −0.11 and +0.47 V.\nThat is a dipole of −0.02 ± 0.02 D for each added cation, counted positive where the hafnia's side is positive.\nFrom the stack with no layer, the shift would be +0.22 ± 0.06 V. The check against measurements didn't settle which zero is better. The two zeros give opposite signs here.\nFormal ionic charges on the same atoms, with no electronic screening, would give +0.14 ± 0.30 V from the blank.\nIn 4 of the cells, HSE06 at fixed atoms moves the shift by +0.01 ± 0.01 V. That isn't included.\nMeasured with Ti alone, in other stacks: about +0.25 V for 1 nm of its oxide (Maeng et al., Applied Physics Letters 96, 082905, 2010).\nNo measured shift was compared for Zr.\nTi: effective coordination number 4.3, with Ti–O bonds of 1.87 Å. Of its oxygens, 29% also bind Si and 49% Hf. Its depths have a standard deviation of 1.7 Å.\nZr: effective coordination number 5.1, with Zr–O bonds of 2.07 Å. Of its oxygens, 35% also bind Si and 55% Hf. Its depths have a standard deviation of 1.8 Å.\nAgainst the stack with no layer, Si–O–Si bridges change by −2.2 ± 0.2 a cell, and oxygens on just one Si by +4.6 ± 0.3. Against the blank, whose HfO₂ itself opens about two bridges, they change by −0.2 ± 0.2 and +0.5 ± 0.4.\nThickness added to the stack with no layer: +2.60 ± 0.02 Å. The melt was held 2.59 Å taller, by an assumed 35.7 Å³ for each added cation with its oxygen, so this thickness mostly repeats an input.\nGap of the whole slab: 4.67 ± 0.04 eV, against 5.09 in the blank. It is r²SCAN's mean of 3.38 eV, plus the 1.29 eV that HSE06 adds in 4 of the cells.\nIn r²SCAN the highest filled state lies 95% on O, with 36% in the two unmelted outer layers. In r²SCAN the lowest empty state lies 71% on Ti, 21% on O, with 1% in the two unmelted outer layers. A state's shares are as our DFT code divides it among the atoms, and another division would give other shares.\nEnergy to take in a cation from TiO₂ (space group 136, relaxed in r²SCAN in VASP) and ZrO₂ (space group 14, relaxed in r²SCAN in VASP): +0.33 ± 0.03 eV. It includes what the fast quench leaves in the glass.\nr²SCAN's root mean square force on the melted atoms was 0.15 eV/Å before it relaxed them. The largest force left in a cell has a median of 0.10 eV/Å, and is at most 1.19.", "run_times": ["melt and quench of 2 cells with the learned potential PET-MAD, 64 runs (168 atoms): 2,771 to 4,837 s each on 4 vCPUs (AMD EPYC, Intel Xeon).", "r²SCAN relaxation in our DFT code, 128 runs (168 atoms): 106 to 725 s each on 16 vCPUs (AMD EPYC, Intel Xeon).", "HSE06 single point in our DFT code, 4 runs (168 atoms): 511 to 561 s each on 16 vCPUs (AMD EPYC)."]}